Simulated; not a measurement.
{"material": "amorphous Al₂O₃", "defect": "Ir in place of Al", "method": "These results are calculated by density functional theory, in the hybrid HSE06 unless a key names another functional. The film is modelled by 6 periodic cells, with no surface, which were chosen from 8 for a low energy and a wide gap. First the learned potential PET-MAD-S 1.6 quenched them from the melt at about 60 K/ps, with springs to keep hot anions from pairing. r²SCAN then aged each by keeping whichever of over 100 local disturbances lowered it, and r²SCAN+rVV10 relaxed it to zero stress. Plain r²SCAN then relaxed its atoms once more. Each site is a random Al atom of a cell. The film only relaxes about the defect, and isn't melted or annealed with it, so an impurity that was there during growth may be bonded otherwise. Our plane-wave PAW DFT code relaxed each charge at fixed volume and spin, first in r²SCAN (500 eV) from distorted starts and from the neighbouring charges' structures, and then in HSE06 (450 eV) from the best of those, at the k-point (¼, ¼, ¼), with Γ too for the band edges. Spin–orbit coupling and zero-point motion are left out. Charged cells have Kumagai and Oba's correction, and vertical levels that of Gake et al., both in our own code, with the film's dielectric constants from perturbation theory in r²SCAN, at Γ in one to three of its cells.", "known_error": "In our tests, mostly on vacancies, H and main-group guests in oxides and nitrides, a site's thermodynamic level in HSE06 moved by 0.05 eV in VASP at the same structures (root mean square), by 0.2 in a cell four times as large, and by 0.2 with 60% more starts, which moved a mean of six sites by 0.1. Most hardly moved, and a few by 1 eV or more. Those starts moved HSE06's vertical levels by 0.4 eV, and formation energies in both HSE06 and r²SCAN by 0.2, apart from two sites in Si₃N₄. Where we compared them, HSE06's gaps of such cells lay from about 1.5 eV under measured ones (SiO₂ and AlN) to about 1 over (Nb₂O₅), so whether a level near an edge is in a real film's gap isn't settled.", "check_against_measurements": "In HSE06, eleven vertical levels in amorphous oxides were 0.9 eV from measured absorption, photoemission and detrapping energies (root mean square), which misses our bar of 0.6, though an absorption also has the attraction that these leave out. The error in a change was 1.2 eV, against 2.1 for predicting none. HSE06's thermodynamic levels in two silicate glasses failed against redox potentials in melts: under 80% of pairs were in order, and changes were worse than predicting none. A melt compensates each charge and these cells don't, and the errors follow the defect's charge, by about 1 eV for each unit.", "definitions": "A level is the Fermi level at which two relaxed charges are equal in energy, whatever barrier lies between them. A vertical level keeps the atoms of its first charge, and has no attraction between electron and hole. Each method's edges are its own highest filled and lowest empty levels of the same cell with nothing added. They can be tail states, and they and the film's own traps can lie on the miscoordinated atoms that a fast quench leaves. U is the level at which a charge gains an electron less that at which it loses one. It is given only at sites where every carrier is on or beside the defect, and the spin on the Ir changes in both steps with no bond between anions made or broken, so its mean needn't be the difference of the mean levels. A carrier counts as spread if under about half of it lies in a sphere of 15 atoms' volume. So small a cell can't hold a shallow, hydrogen-like state. A state with no unpaired electron is spin-restricted. Each method has its own state of each charge, which is the lowest that it found, except that one with a spread carrier has to be 0.7 eV lower to count, and one with a carrier trapped elsewhere 0.5 eV. Charges that weren't tried can be lower, as the film itself can trap further carriers. A bond is any contact within 0.45 Å of the covalent radii's sum that no third atom bridges at over 80°. Formation energies have the Fermi level at the method's own valence edge, and exchange atoms with fcc Ir and fcc Al. They leave out what the glass itself gained, where undoing the defect shows a gain. If the Ir held all the change, its formal valence would be the charge plus 3. An atom's spin or share is that in its Voronoi cell.", "charges_tried": ["+2", "+1", "0", "−1", "−2"], "site": "3 of 6", "place_angstrom": [7.85, 9.95, 4.78], "bonds_of_the_Al_that_was_there_in_r2scan": "O at 1.80, O at 1.83, O at 1.83, O at 1.87, O at 1.89 Å", "the_host_cells_atoms_by_number_of_bonds_in_r2scan": {"Al": {"4": 24, "5": 19, "6": 1}, "O": {"2": 4, "3": 59, "4": 3}}, "structure_before_relaxing_made_from_the_r2scan_host": {"lattice_angstrom": [[10.36, -0.039, 0.271], [-0.034, 10.699, -0.003], [0.277, 0.0, 10.578]], "positions_angstrom": {"Al1": [6.64, 3.49, 2.89], "Al2": [4.87, 0.6, 7.61], "Al3": [2.27, 4.06, 1.76], "Al4": [3.29, 3.56, 9.6], "Al5": [0.26, 8.84, 6.88], "Al6": [3.86, 2.22, 3.16], "Al7": [3.17, 7.87, 3.93], "Al8": [5.97, -0.2, 2.23], "Al9": [10.06, 8.43, 10.14], "Al10": [8.07, 2.17, 9.55], "Al11": [4.71, -0.04, 4.65], "Al12": [8.14, 10.13, 8.16], "Al13": [0.46, 6.26, 5.13], "Al14": [3.46, 5.35, 4.43], "Al15": [5.37, 5.02, 0.51], "Al16": [1.55, 4.8, 7.58], "Al17": [7.13, 4.72, 5.48], "Al18": [10.1, 0.79, 10.67], "Al19": [1.89, 7.46, 0.78], "Al20": [8.29, 7.27, 4.02], "Al21": [5.95, 6.98, 3.01], "Al22": [2.87, 0.37, 9.79], "Al23": [0.23, 5.87, 2.11], "Al24": [1.54, 1.74, 7.71], "Al25": [4.91, 2.13, 0.48], "Al26": [2.73, 7.64, 8.69], "Al27": [7.89, 6.03, 0.9], "Al28": [6.01, 8.45, 6.64], "Al29": [8.56, 1.35, 2.71], "Al30": [9.77, 3.57, 4.16], "Al31": [2.48, 9.98, 6.29], "Al32": [5.62, 10.11, 9.77], "Al33": [0.95, 1.42, 2.79], "Al34": [4.57, 7.96, 0.97], "Al35": [2.71, 10.08, 2.18], "Al36": [9.54, 3.67, 7.27], "Al37": [4.51, 5.61, 7.4], "Al38": [10.14, 9.27, 2.44], "Al39": [4.81, 3.06, 5.75], "Al40": [7.15, 7.49, 9.43], "Al41": [9.93, 0.85, 5.75], "Al42": [10.46, 4.06, 10.46], "Al43": [6.22, 3.58, 8.28], "O44": [9.73, 6.1, 3.99], "O45": [8.01, 3.18, 8.09], "O46": [0.76, 10.31, 5.93], "O47": [9.71, 9.16, 8.56], "O48": [5.12, 10.07, 6.33], "O49": [7.03, 6.0, 4.34], "O50": [5.39, 2.39, 2.24], "O51": [5.5, 8.72, 2.36], "O52": [8.98, 8.91, 3.73], "O53": [2.1, 6.56, 4.51], "O54": [1.24, 0.91, 9.28], "O55": [1.8, 3.81, 10.6], "O56": [6.08, 3.57, 4.6], "O57": [1.96, 5.85, 1.54], "O58": [8.75, 4.0, 5.64], "O59": [3.99, 3.88, 0.65], "O60": [2.33, 10.07, 0.54], "O61": [8.89, 0.64, 4.27], "O62": [9.52, 5.29, 1.0], "O63": [4.83, 7.33, 7.3], "O64": [8.72, 0.54, 9.47], "O65": [9.81, 9.76, 0.74], "O66": [3.24, 9.4, 4.8], "O67": [7.5, 0.5, 1.72], "O68": [6.82, 5.84, 10.0], "O69": [4.52, 6.76, 4.11], "O70": [0.61, 4.18, 2.72], "O71": [6.48, 0.24, 8.48], "O72": [6.27, 4.9, 6.99], "O73": [6.35, -0.06, 4.04], "O74": [3.4, 4.04, 3.31], "O75": [10.36, 2.04, 7.15], "O76": [5.26, 6.37, 12.15], "O77": [8.5, 10.51, 6.46], "O78": [2.94, 0.8, 7.09], "O79": [3.82, 1.87, 9.85], "O80": [7.62, 7.09, 2.31], "O81": [2.41, 2.12, 2.14], "O82": [4.13, 1.72, 4.85], "O83": [1.13, 10.33, 2.92], "O84": [2.72, 6.01, 7.96], "O85": [10.08, 7.45, 6.29], "O86": [6.79, 4.61, 1.56], "O87": [3.88, 4.59, 5.97], "O88": [6.04, 8.53, 10.32], "O89": [5.19, 0.34, 0.63], "O90": [4.09, 0.24, 2.92], "O91": [7.08, 8.35, 5.21], "O92": [0.41, 2.14, 4.32], "O93": [2.04, 8.68, 7.39], "O94": [2.98, 8.29, 2.2], "O95": [10.09, 1.34, 1.84], "O96": [8.33, 3.04, 3.17], "O97": [6.45, 2.78, 9.97], "O98": [4.09, 10.17, 8.88], "O99": [7.21, 8.49, 7.98], "O100": [10.36, 4.52, 8.72], "O101": [8.67, 7.4, 10.3], "O102": [3.35, 7.56, -0.3], "O103": [0.7, 4.76, 6.04], "O104": [5.34, 2.32, 7.24], "O105": [2.33, 3.29, 8.04], "O106": [1.25, 7.65, 9.76], "O107": [4.68, 4.48, 8.83], "O108": [9.48, 2.62, 10.47], "O109": [10.73, 7.66, 2.03], "Ir110": [7.85, 9.95, 4.78]}}, "gap_in_hse06_ev": 5.53, "gap_in_r2scan_ev": 4.41, "levels": [{"charges": "+2/+1", "above_valence_edge_in_hse06_ev": 1.16, "below_conduction_edge_in_hse06_ev": 4.36, "above_valence_edge_in_r2scan_ev": 0.5}, {"charges": "+1/0", "above_valence_edge_in_hse06_ev": 2.24, "below_conduction_edge_in_hse06_ev": 3.28, "above_valence_edge_in_r2scan_ev": 1.45}, {"charges": "0/−1", "above_valence_edge_in_hse06_ev": 3.49, "below_conduction_edge_in_hse06_ev": 2.03, "above_valence_edge_in_r2scan_ev": 2.63}, {"charges": "−1/−2", "above_valence_edge_in_hse06_ev": 4.01, "below_conduction_edge_in_hse06_ev": 1.51, "above_valence_edge_in_r2scan_ev": 3.08}], "vertical_levels": [{"from_charge": "+2", "to_charge": "+1", "above_valence_edge_in_hse06_ev": 2.52, "below_conduction_edge_in_hse06_ev": 3.0}, {"from_charge": "+1", "to_charge": "+2", "above_valence_edge_in_hse06_ev": -0.18, "below_conduction_edge_in_hse06_ev": 5.71, "notes_on_hse06": ["Here it lies within the valence band."]}, {"from_charge": "+1", "to_charge": "0", "above_valence_edge_in_hse06_ev": 3.65, "below_conduction_edge_in_hse06_ev": 1.87}, {"from_charge": "0", "to_charge": "+1", "above_valence_edge_in_hse06_ev": 0.89, "below_conduction_edge_in_hse06_ev": 4.64}, {"from_charge": "0", "to_charge": "−1", "above_valence_edge_in_hse06_ev": 4.88, "below_conduction_edge_in_hse06_ev": 0.64}, {"from_charge": "−1", "to_charge": "0", "above_valence_edge_in_hse06_ev": 2.15, "below_conduction_edge_in_hse06_ev": 3.37}, {"from_charge": "−1", "to_charge": "−2", "above_valence_edge_in_hse06_ev": 6.0, "below_conduction_edge_in_hse06_ev": -0.47, "notes_on_hse06": ["Here it lies within the conduction band."]}, {"from_charge": "−2", "to_charge": "−1", "above_valence_edge_in_hse06_ev": 2.14, "below_conduction_edge_in_hse06_ev": 3.38}], "u_by_charge_in_hse06_ev": {"+1": 1.08, "0": 1.25, "−1": 0.52}, "states_in_hse06": [{"charge": "+2", "unpaired_electrons": 2, "carriers": "on or beside the defect", "lowest_of_the_charges_tried_at_fermi_levels": "below 1.16 eV", "formation_energy_in_r2scan_ev": 6.86, "correction_included_in_hse06_ev": 1.42, "bonds_of_the_added_Ir": "O at 1.82, O at 1.88, O at 1.96, O at 1.97, O at 2.03, O at 2.19 Å", "atoms_with_most_spin": [{"atom": "Ir110", "spin": 1.15}, {"atom": "O73", "spin": 0.36, "from_the_added_atom_angstrom": 1.8, "bonds": "Ir at 1.82, Al at 1.82 Å"}, {"atom": "O91", "spin": 0.15, "from_the_added_atom_angstrom": 2.0, "bonds": "Al at 1.79, Ir at 1.97 Å"}, {"atom": "O52", "spin": 0.11, "from_the_added_atom_angstrom": 2.0, "bonds": "Al at 1.79, Al at 1.85, Ir at 2.03 Å"}], "other_minima": [{"uncorrected_energy_over_this_in_hse06_ev": 0.02, "unpaired_electrons": 0}, {"uncorrected_energy_over_this_in_hse06_ev": 0.26, "unpaired_electrons": 2}, {"uncorrected_energy_over_this_in_hse06_ev": 0.3, "unpaired_electrons": 0}, {"uncorrected_energy_over_this_in_hse06_ev": 0.61, "unpaired_electrons": 4}], "unpaired_electrons_tried_in_either_method": [0, 2, 4], "starts": {"HSE06": 6, "r²SCAN": 23}, "largest_force_ev_per_angstrom": 0.032, "relaxed_positions_of_atoms_that_moved_over_0.15_angstrom": {"Al2": [4.73, 0.71, 7.69], "Al8": [5.78, -0.3, 2.08], "Al11": [4.64, 0.07, 4.76], "Al20": [8.53, 7.13, 3.84], "Al21": [5.99, 7.09, 3.13], "Al28": [5.74, 8.53, 6.74], "Al35": [2.73, 10.04, 2.4], "Al41": [10.13, 0.9, 5.79], "O44": [9.84, 5.91, 3.95], "O48": [4.64, 10.05, 6.44], "O49": [7.16, 6.28, 4.54], "O56": [6.04, 3.77, 4.58], "O60": [2.57, 10.18, 0.73], "O61": [9.05, 0.72, 4.36], "O63": [4.64, 7.38, 7.48], "O66": [3.13, 9.48, 4.65], "O67": [7.38, 0.04, 2.63], "O70": [0.6, 4.04, 2.58], "O71": [6.42, 0.16, 8.33], "O73": [6.37, 0.62, 4.93], "O89": [5.48, 0.44, 0.53], "O90": [4.28, 0.22, 2.96], "O91": [6.41, 8.67, 5.08], "Ir110": [7.68, 10.12, 4.7]}}, {"charge": "+1", "unpaired_electrons": 1, "carriers": "on or beside the defect", "lowest_of_the_charges_tried_at_fermi_levels": "above 1.16 eV and below 2.24 eV", "formation_energy_in_r2scan_ev": 7.35, "correction_included_in_hse06_ev": 0.48, "bonds_of_the_added_Ir": "O at 1.89, O at 1.94, O at 1.97, O at 2.08, O at 2.08, O at 2.15 Å", "atoms_with_most_spin": [{"atom": "Ir110", "spin": 0.67}, {"atom": "O73", "spin": 0.11, "from_the_added_atom_angstrom": 1.9, "bonds": "Al at 1.74, Al at 1.92, Ir at 1.94 Å"}, {"atom": "O52", "spin": 0.1, "from_the_added_atom_angstrom": 2.0, "bonds": "Al at 1.82, Al at 1.83, Ir at 1.97 Å"}], "other_minima": [{"uncorrected_energy_over_this_in_hse06_ev": 0.12, "unpaired_electrons": 1}, {"uncorrected_energy_over_this_in_hse06_ev": 0.16, "unpaired_electrons": 3}], "unpaired_electrons_tried_in_either_method": [1, 3, 5], "starts": {"HSE06": 5, "r²SCAN": 16}, "largest_force_ev_per_angstrom": 0.043, "relaxed_positions_of_atoms_that_moved_over_0.15_angstrom": {"Al8": [5.83, -0.12, 2.35], "Al11": [4.49, 0.05, 4.71], "Al15": [5.35, 5.17, 0.62], "Al21": [5.97, 7.23, 3.18], "O48": [4.97, 10.03, 6.32], "O51": [5.39, 8.85, 2.41], "O52": [9.18, 8.81, 3.89], "O61": [8.99, 0.84, 4.31], "O67": [7.64, -0.1, 2.39], "O73": [6.13, 0.31, 4.19], "O76": [5.3, 6.5, 12.27], "O82": [3.96, 1.81, 4.85], "O89": [5.5, 0.48, 0.66], "O91": [6.75, 8.31, 4.84], "Ir110": [7.78, 10.07, 4.47]}}, {"charge": "0", "unpaired_electrons": 2, "carriers": "on or beside the defect", "lowest_of_the_charges_tried_at_fermi_levels": "above 2.24 eV and below 3.49 eV", "formation_energy_in_r2scan_ev": 8.81, "bonds_of_the_added_Ir": "O at 1.95, O at 1.97, O at 2.01, O at 2.05, O at 2.21 Å", "atoms_with_most_spin": [{"atom": "Ir110", "spin": 1.45}, {"atom": "O77", "spin": 0.2, "from_the_added_atom_angstrom": 2.2, "bonds": "Al at 1.76, Al at 1.83, Ir at 2.21 Å"}, {"atom": "O52", "spin": 0.14, "from_the_added_atom_angstrom": 2.0, "bonds": "Al at 1.76, Al at 1.82, Ir at 2.01 Å"}, {"atom": "O73", "spin": 0.13, "from_the_added_atom_angstrom": 2.0, "bonds": "Al at 1.76, Al at 1.90, Ir at 1.95 Å"}], "other_minima": [{"uncorrected_energy_over_this_in_hse06_ev": 0.11, "unpaired_electrons": 2}, {"uncorrected_energy_over_this_in_hse06_ev": 0.2, "unpaired_electrons": 0}], "unpaired_electrons_tried_in_either_method": [0, 2, 4], "starts": {"HSE06": 4, "r²SCAN": 17}, "largest_force_ev_per_angstrom": 0.01, "relaxed_positions_of_atoms_that_moved_over_0.15_angstrom": {"Al8": [5.91, -0.03, 2.24], "Al15": [5.36, 5.13, 0.67], "Al20": [8.54, 7.03, 3.83], "Al21": [6.0, 7.31, 3.29], "Al23": [0.32, 5.79, 2.02], "Al28": [5.78, 8.5, 6.64], "O44": [9.87, 5.86, 3.96], "O48": [4.88, 10.12, 6.38], "O49": [7.22, 6.15, 4.54], "O51": [5.53, 8.89, 2.35], "O52": [9.17, 8.67, 3.85], "O61": [9.07, 0.51, 4.17], "O63": [4.67, 7.38, 7.45], "O70": [0.64, 4.07, 2.59], "O73": [6.25, 0.25, 4.08], "O76": [5.36, 6.49, 12.3], "O91": [6.27, 8.41, 4.93], "Ir110": [7.71, 9.82, 4.63]}}, {"charge": "−1", "unpaired_electrons": 1, "carriers": "on or beside the defect", "lowest_of_the_charges_tried_at_fermi_levels": "above 3.49 eV and below 4.01 eV", "formation_energy_in_r2scan_ev": 11.43, "correction_included_in_hse06_ev": -0.04, "bonds_of_the_added_Ir": "O at 1.99, O at 2.02, O at 2.07, O at 2.10, O at 2.42 Å", "atoms_with_most_spin": [{"atom": "Ir110", "spin": 0.78}, {"atom": "O77", "spin": 0.1, "from_the_added_atom_angstrom": 2.4, "bonds": "Al at 1.73, Al at 1.77, Ir at 2.42 Å"}], "unpaired_electrons_tried_in_either_method": [1, 3], "starts": {"HSE06": 2, "r²SCAN": 16}, "largest_force_ev_per_angstrom": 0.029, "relaxed_positions_of_atoms_that_moved_over_0.15_angstrom": {"Al8": [5.93, 0.01, 2.24], "Al15": [5.37, 5.13, 0.67], "Al20": [8.54, 7.08, 3.91], "Al21": [6.01, 7.37, 3.29], "Al28": [5.8, 8.51, 6.6], "O44": [9.85, 5.83, 3.98], "O48": [4.88, 10.13, 6.39], "O49": [7.23, 6.21, 4.64], "O51": [5.53, 8.92, 2.3], "O52": [9.44, 8.56, 4.02], "O61": [9.16, 0.35, 4.04], "O63": [4.69, 7.37, 7.41], "O67": [7.45, 0.7, 1.66], "O70": [0.63, 4.07, 2.6], "O73": [6.26, 0.29, 4.05], "O76": [5.39, 6.51, 12.27], "O85": [10.21, 7.32, 6.44], "O91": [6.13, 8.45, 4.86], "Ir110": [7.72, 9.69, 4.43]}}, {"charge": "−2", "unpaired_electrons": 2, "carriers": "on or beside the defect", "lowest_of_the_charges_tried_at_fermi_levels": "above 4.01 eV", "formation_energy_in_r2scan_ev": 14.51, "correction_included_in_hse06_ev": 0.36, "bonds_of_the_added_Ir": "O at 1.91, O at 2.10, O at 2.12, O at 2.42, Al at 2.55 Å", "atoms_with_most_spin": [{"atom": "Ir110", "spin": 1.46}, {"atom": "O73", "spin": 0.15, "from_the_added_atom_angstrom": 1.9, "bonds": "Al at 1.75, Al at 1.83, Ir at 1.91 Å"}, {"atom": "O52", "spin": 0.1, "from_the_added_atom_angstrom": 2.4, "bonds": "Al at 1.73, Al at 1.74, Ir at 2.42 Å"}], "other_minima": [{"uncorrected_energy_over_this_in_hse06_ev": 0.31, "unpaired_electrons": 0}], "unpaired_electrons_tried_in_either_method": [0, 2, 4], "starts": {"HSE06": 2, "r²SCAN": 17}, "largest_force_ev_per_angstrom": 0.039, "relaxed_positions_of_atoms_that_moved_over_0.15_angstrom": {"Al1": [6.62, 3.66, 2.92], "Al5": [0.17, 9.09, 6.85], "Al9": [9.98, 8.31, 10.26], "Al11": [4.37, 0.01, 4.57], "Al12": [8.2, 9.96, 8.27], "Al14": [3.6, 5.4, 4.35], "Al15": [5.5, 4.89, 0.32], "Al17": [7.07, 4.81, 5.3], "Al18": [9.97, 0.76, 10.8], "Al20": [8.56, 7.37, 4.18], "Al21": [5.92, 6.84, 2.88], "Al22": [2.79, 0.36, 9.54], "Al23": [0.37, 5.88, 2.22], "Al24": [1.33, 1.8, 7.88], "Al26": [2.56, 7.63, 8.72], "Al27": [8.07, 5.97, 1.19], "Al28": [6.65, 7.84, 6.5], "Al29": [8.45, 1.36, 2.99], "Al31": [2.65, 10.05, 6.46], "Al34": [4.59, 7.86, 0.83], "Al35": [2.69, 10.1, 1.99], "Al40": [7.13, 7.22, 9.4], "O46": [0.95, 10.52, 6.01], "O47": [9.79, 9.11, 8.73], "O48": [4.45, 10.37, 6.29], "O49": [6.29, 5.24, 3.7], "O51": [5.56, 8.6, 2.15], "O52": [9.1, 8.98, 3.83], "O54": [1.06, 1.0, 9.45], "O56": [6.29, 3.15, 4.71], "O60": [2.26, 10.06, 0.36], "O61": [8.64, 0.88, 4.67], "O62": [9.67, 5.29, 1.12], "O63": [5.14, 7.18, 7.08], "O64": [8.6, 0.53, 9.57], "O65": [9.69, 9.68, 0.81], "O66": [3.01, 9.41, 4.7], "O67": [7.44, 0.44, 2.02], "O68": [6.63, 5.57, 9.5], "O69": [4.51, 6.91, 4.0], "O71": [6.54, -0.02, 8.33], "O72": [6.16, 4.7, 6.81], "O73": [5.98, -0.42, 4.06], "O74": [3.46, 4.12, 3.2], "O76": [5.4, 6.29, 11.92], "O77": [8.93, 10.19, 6.67], "O78": [2.74, 0.79, 7.63], "O80": [7.72, 6.98, 2.61], "O82": [3.98, 1.81, 4.79], "O85": [10.27, 7.63, 6.22], "O86": [6.97, 4.55, 1.3], "O88": [6.05, 8.38, 10.16], "O89": [5.33, 0.28, 0.57], "O90": [4.05, 0.27, 2.77], "O91": [7.52, 6.65, 5.45], "O93": [2.01, 8.77, 7.5], "O95": [9.95, 1.26, 1.99], "O99": [7.53, 8.19, 8.02], "O101": [8.56, 7.21, 10.48], "O106": [1.15, 7.5, 9.84], "O107": [4.55, 4.4, 8.68], "Ir110": [7.39, 9.94, 5.26]}}]}